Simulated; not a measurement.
{"formula": "KSrLaBr6", "space_group": "P-31c", "property": "Bader charges", "method": {"name": "r²SCAN+rVV10, with Bader's analysis of the density", "program": "our DFT code", "known_error": "In our tests on over 100 crystals, our DFT code's and VASP's mean charges of an element differed by 0.01 e in the median, and by about 0.3 e at most, in perchlorates, where our DFT code's match a calculation with all the electrons."}, "notes": ["A Bader charge is not an oxidation state: in a salt it's usually smaller, and in an alloy it also counts how the atoms share the space.", "Our own script averages the atoms' charges, and gives any maximum of the density on a bond between two like atoms of a non-metal or metalloid to those atoms.", "The remaining notes are on the crystal's structure and ground state.", "The gap of a halide in r²SCAN+rVV10 is typically 25 to 35% too narrow, by our tests."], "values": {"mean_charges_e": {"K": 0.86, "Sr": 1.59, "La": 2.03, "Br": -0.75}, "mean_basin_volumes_Å3": {"K": 22.6, "Sr": 19.6, "La": 21.7, "Br": 45.7}}, "structure": {"cell": {"a": 7.766, "c": 13.324}, "sites": [["K", "2b", 0, 0, 0], ["Sr", "2c", "1/3", "2/3", 0.25], ["La", "2d", "2/3", "1/3", 0.25], ["Br", "12i", 0.009, 0.3644, 0.626]], "relaxed_in": "r²SCAN+rVV10", "starting_structure": "a calculated one from the Alexandria database"}, "ground_state": {"method": "r²SCAN+rVV10", "program": "our DFT code", "energy_above_hull_meV_per_atom": 74, "magnetic_order": "none"}, "notes_on_the_results": {"notes": ["The basins leave out 3% of the cell, where the density is under 0.001 electrons per bohr³."]}, "run_times": {"this_property": ["Our DFT code, r²SCAN+rVV10 single point with Bader charges (18 atoms, 75 k-points): 13 s on 16 vCPUs (Intel Xeon)."]}}